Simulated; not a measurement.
{"formula": "AgSb2As", "space_group": "P4mm", "property": "Bader charges", "method": {"name": "r²SCAN, with Bader's analysis of the density", "program": "our DFT code", "known_error": "In our tests on over 100 crystals, our DFT code's and VASP's mean charges of an element differed by 0.01 e in the median, and by about 0.3 e at most, in perchlorates, where our DFT code's match a calculation with all the electrons."}, "notes": ["Sites are numbered by element in the order of the structure's list, and are given only where an element's atoms differ by 0.05 e or more.", "A Bader charge is not an oxidation state: in a salt it's usually smaller, and in an alloy it also counts how the atoms share the space.", "Our own script averages the atoms' charges, and gives any maximum of the density on a bond between two like atoms of a non-metal or metalloid to those atoms.", "Electrons between the atoms, as in an electride, count as an atom's unless the density has a maximum there.", "The values leave out spin–orbit coupling."], "values": {"mean_charges_e": {"Ag": -0.1, "Sb": 0.3, "As": -0.49}, "charges_of_unlike_sites_e": {"Sb1": 0.36, "Sb2": 0.23}, "mean_basin_volumes_Å3": {"Ag": 21.2, "Sb": 26.1, "As": 23.9}}, "structure": {"cell": {"a": 4.083, "c": 5.833}, "sites": [["Ag", "1a", 0, 0, 0], ["Sb", "1a", 0, 0, 0.4973], ["Sb", "1b", 0.5, 0.5, 0.9777], ["As", "1b", 0.5, 0.5, 0.5232]], "relaxed_in": "r²SCAN", "starting_structure": "a calculated one from the Alexandria database"}, "ground_state": {"method": "r²SCAN", "program": "our DFT code", "energy_above_hull_meV_per_atom": 129, "magnetic_order": "none"}, "run_times": {"this_property": ["Our DFT code, r²SCAN single point with Bader charges (4 atoms, 2,048 k-points): 28 s on 4 vCPUs (AMD EPYC)."]}}